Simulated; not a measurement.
{"formula": "RhSi", "space_group": "P2_1/c", "property": "relaxed structure and ground state", "method": {"name": "rev-vdW-DF2", "program": "VASP 6.6.1", "in_general": "The crystal is relaxed with density functional theory in VASP, a plane-wave PAW code, using rev-vdW-DF2, a nonlocal van der Waals functional, with spin. DFT starts from a learned potential's guess (PET-MAD or PET-OMat) where that lies near the starting structure, and from the starting structure too where the guess goes far. A few collinear magnetic orders are tried wherever a moment survives, and the relaxation keeps the starting symmetry unless such an order lowers it. All this is at 0 K, for perfectly ordered crystals, without zero-point energy, spin–orbit coupling or a Hubbard U. VASP gives the energies, forces and stresses, and our own optimiser moves the atoms and the cell, with the stress corrected for the finite cutoff."}, "values": {"volume_Å3_per_atom": 13.34, "density_g_per_cm3": 8.16, "formation_energy_eV_per_atom": -0.778, "band_gap_eV": 0.0, "magnetic_order": "none"}, "structure": {"cell": {"a": 4.598, "b": 4.585, "c": 5.597, "beta": 115.28}, "sites": [["Rh", "4e", 0.1999, 0.1436, 0.3815], ["Si", "4e", 0.2877, 0.6475, 0.5588]], "relaxed_in": "rev-vdW-DF2", "starting_structure": "a measured one from the Crystallography Open Database", "before_relaxation": {"space_group": "P2_1/c", "cell": {"a": 4.588, "b": 4.568, "c": 5.535, "beta": 115.92}, "sites": [["Rh", "4e", 0.1994, 0.1499, 0.3994], ["Si", "4e", 0.303, 0.638, 0.606]]}}, "measured": ["Measured at an unlisted temperature: a = 4.588 Å, b = 4.568 Å, c = 5.535 Å and β = 115.92° (Schellenberg et al., Journal of the Less-Common Metals 109, 261, 1985; COD 1540903). The relaxed volume is 2.3% larger. In the measured cell, the relaxed fractional coordinates put every atom within 0.25 Å of its measured place."], "notes_on_the_results": {"notes": ["Relaxed RhSi: space group P2_1/c, 8 atoms in the primitive cell, 13.34 Å³ per atom, 8.16 g/cm³", "Neighbours: Rh has 7 Si (6 at 2.41 to 2.59 and 1 at 3.01 Å) and 6 Rh at 2.83 to 2.99 Å. Si has 7 Rh (6 at 2.41 to 2.59 and 1 at 3.01 Å) and 4 Si (1 at 2.68, 1 at 2.79 and 2 at 2.95 Å).", "DFT ends in this structure both from the starting structure and from a learned potential's guess.", "Formation energy: −0.778 eV per atom, from fcc Rh (space group Fm-3m) and Si (space group Fd-3m).", "Magnetism: no moments. No lower state came from starting with parallel spins.", "Band gap (rev-vdW-DF2): none, as the valence and conduction bands overlap, by at least 0.44 eV. The density of states at the Fermi level, averaged over about 0.1 eV, is 0.08 per eV per atom."]}, "run_times": {"this_calculation": ["VASP, rev-vdW-DF2 single point, 5 runs (8 atoms): from 33 s (48 k-points, spin-polarised, light settings) to 2.3 min (420 k-points) on 16 vCPUs, summing to 5.8 min.", "The learned potential PET-OMat, finite-difference Hessian to precondition DFT's relaxation, 3 runs (8 atoms): 11 to 13 s each on 4 vCPUs (AMD EPYC), summing to 37 s.", "VASP, rev-vdW-DF2 relaxation, 3 runs (8 atoms): from 3.0 min (192 k-points, 3 steps) to 7.0 min (420 k-points, 3 steps) on 16 vCPUs, summing to 13 min.", "VASP, rev-vdW-DF2 single point with band energies (8 atoms, 420 k-points, bands at 1,370 k-points): 8.1 min on 16 vCPUs (AMD EPYC).", "Together these used 7.2 vCPU-hours."]}}